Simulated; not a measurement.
{"formula": "Fe2ZrIn", "space_group": "Pmma", "property": "orbital make-up of the electronic states", "method": {"name": "r²SCAN, with Löwdin's projections of the states", "program": "our DFT code", "known_error": "In our tests on 61 crystals, our DFT code and VASP agreed within 0.05 eV on a centre and 1 point on a share nine times in ten, but another choice of orbitals often changes a share by 10 to 60% of itself, and typically moves a centre by 0.1 eV, or by 0.3 for an early metal's d and 0.7 for a metal's p."}, "notes": ["Our DFT code projects the states on free atoms' orbitals, made orthogonal by Löwdin's method, and our own script averages over energy, so counts and shares are approximate.", "A shell's centre is the mean energy of the middle 80% of its filled states, over all its element's atoms, and its marks are the means around their 10% and 90% points. Its count includes its share of the bonds, so a formally empty shell has one too.", "Energies are from the Fermi level, and states are counted down to −12 eV, or −17 for Zr 4d, In 5s and In 5p. A shell may have gaps between its marks, so its centre is a mean and needn't be a level. Weight in a distant band can pull a mark far out, and the centre too.", "Densities of states are of both spins, and are converged to about 5%, except beside narrow peaks and in dips. Those at the Fermi level are averaged over about 0.1 eV, so beside a steep edge they take in its tail.", "The rest of the states lies in shells that aren't named, such as most elements' outer s, or in no orbital, as between the atoms. Most metals' empty p shells aren't projected on, so their neighbours' counts and shares take in part of that weight.", "These states are calculated without spin–orbit coupling, which would split In 5p.", "The remaining notes are on the crystal's structure and ground state.", "r²SCAN puts the magnetic metals Cr, Fe and Co too low in energy beside many of their compounds, so one that has been made can seem unstable, most of all where that element is among its competing phases.", "r²SCAN can give a metal moments that are too large, or that the real one lacks, and can choose the wrong order."], "values": {"filled_shells": {"Fe 3d": {"electrons_per_atom": 6.8, "centre_eV": -2.51, "lower_mark_eV": -4.3, "upper_mark_eV": -0.8}, "Zr 4d": {"electrons_per_atom": 3.1, "centre_eV": -2.12, "lower_mark_eV": -5.0, "upper_mark_eV": -0.4}, "In 5s": {"electrons_per_atom": 1.2, "centre_eV": -6.38, "lower_mark_eV": -8.3, "upper_mark_eV": -2.6}, "In 5p": {"electrons_per_atom": 2.5, "centre_eV": -3.02, "lower_mark_eV": -6.3, "upper_mark_eV": -0.8}}, "states_at_the_fermi_level_per_eV_per_atom": 0.54, "mean_states_per_eV_per_atom_in_ranges_from_the_fermi_level": {"−1.5 to 0 eV": 0.88, "−0.3 to 0 eV": 0.6, "0 to 0.3 eV": 0.6, "0 to 1.5 eV": 0.77}, "shares_at_the_fermi_level_percent": {"Fe 3d": 46, "Zr 4d": 29, "In 5p": 12, "In 5s": 2, "the rest": 11}, "states_at_the_fermi_level_per_eV_per_atom_of_its_element": {"Fe 3d": 0.49, "Zr 4d": 0.62, "In 5s": 0.034, "In 5p": 0.27}}, "structure": {"cell": {"a": 4.937, "b": 3.962, "c": 6.968}, "sites": [["Fe", "2a", 0, 0, 0], ["Fe", "2f", 0.25, 0.5, 0.0956], ["Zr", "2f", 0.25, 0.5, 0.72], ["In", "2e", 0.25, 0, 0.363]], "relaxed_in": "r²SCAN", "starting_structure": "a calculated one from the Alexandria database"}, "ground_state": {"method": "r²SCAN", "program": "our DFT code", "energy_above_hull_meV_per_atom": 75, "magnetic_order": "antiferromagnetic"}, "notes_on_the_results": {"notes": ["Within 1.5 eV of the Fermi level the density of states, per eV and atom and averaged over about 0.1 eV, is highest (1.27) at −1.45 eV. Within 1.5 eV of the Fermi level it is lowest (0.49) at +0.40 eV."]}, "run_times": {"this_property": ["Our DFT code, r²SCAN single point with density of states (16 atoms, 189 k-points, 1,105-point k-mesh for the density of states, spin-polarised): 67 s on 16 vCPUs (AMD EPYC)."]}}